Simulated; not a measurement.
{"material": "amorphous Zn₀.₇Ti₀.₃O₁.₃ on 4H-SiC", "family": "amorphous insulators on GaN and silicon carbide", "design": {"channel": "4H-SiC", "host": "Zn", "guest": "Ti", "share": 0.3, "nitrogen": 0}, "what": "one periodic stack of amorphous Zn₀.₇Ti₀.₃O₁.₃ and 4H-SiC(0001), with two interfaces", "formula": "Ti15Zn35C120H24O77Si120", "method": "Quenched from the melt with the learned potential PET-MAD, and partly relaxed in r²SCAN with the channel's inner planes held. The barriers use this stack's line-up, HSE06 edges for the channel, and dielectric-dependent PBE0 edges for the vibrating glass. The channel is two mirrored halves, whose backs are capped with hydrogen and face each other across a gap.", "check_against_measurements": {"summary": "Barriers for holes were compared with 18 photoemission values from three groups, mostly of simple oxides on GaN. A change of insulator within one group's values was 0.63 eV off, against 1.03 eV for predicting no change, but among the metal oxides alone it was hardly better than predicting no change. Barriers for electrons failed the same check (1.6 eV off, no better than no change), and oxynitrides, the interface's own dipole and the other properties are unchecked.", "properties": {"barrier for holes": {"bar": "missed, with an error in a change of 0.63 eV, where 0.5 was allowed and predicting no change gives 1.03", "least_change_taken_as_resolved": "0.65 eV"}}, "failed": {"barrier for electrons": "an error in a change of 1.63 eV, against a bar of 0.50 and 1.60 for predicting no change"}}, "known_limit": "Against 12 measured cases on GaN and SiC, ten of this method's conduction edges were within about 0.8 eV, as often high as low. MgO's was about 3 eV too low, and that of an oxide of Al and Ti 1.5 eV too high. So a change in the barrier for electrons between insulators was no better than predicting none.", "caveats": ["By our own rule, a cell is partly crystallised if its cations' strongest Bragg peak is over half a perfect crystal's. Glassy ones have 0.15 to 0.4 of it, and some lie between.", "The hybrid's gaps of these glasses can miss those of real films by about 2 eV either way. Silica's is 9.9 eV against a measured 8.9 (Afanas'ev and Stesmans, 2000), and MgO's barriers on GaN are 2.3 eV for holes and 0.1 for electrons, against a measured 1.2 and 2.8 (Supardan and colleagues, 2019)."], "quench_ps": 15.3, "partly_crystallised": false, "strongest_bragg_peak_of_the_cations": 0.385, "barriers_ev": {"electrons": -0.778, "holes": 2.07}, "r2scan_gap_at_one_k_point_ev": 1.703, "largest_force_left_ev_angstrom": 0.131, "structure_from_learned_potential": {"lattice_angstrom": [[9.228, 5.328, 0.0], [-9.228, 5.328, 0.0], [0.0, 0.0, 45.086]], "sites_fractional": [["Si", 0.0019, 0.5062, 0.6077], ["Si", 0.1673, 0.8376, 0.6067], ["Si", 0.999, 0.0036, 0.6091], ["Si", 0.166, 0.3368, 0.6083], ["Si", 0.3335, 0.6731, 0.6071], ["Si", 0.3341, 0.1738, 0.6084], ["Si", 0.5024, 0.5067, 0.6072], ["Si", 0.6666, 0.837, 0.6084], ["Si", 0.5022, 0.0073, 0.6079], ["Si", 0.6679, 0.3377, 0.6081], ["Si", 0.8327, 0.672, 0.6079], ["Si", 0.8329, 0.1718, 0.6079], ["C", 0.1674, 0.671, 0.593], ["C", 0.3345, 0.0061, 0.5941], ["C", 0.1659, 0.1699, 0.5945], ["C", 0.3335, 0.5042, 0.5942], ["C", 0.5013, 0.839, 0.5942], ["C", 0.5012, 0.3385, 0.5941], ["C", 0.6676, 0.6719, 0.5935], ["C", 0.8331, 0.0039, 0.5945], ["C", 0.6675, 0.1717, 0.5935], ["C", 0.834, 0.505, 0.5943], ["C", 0.9997, 0.8375, 0.5941], ["C", 0.0004, 0.3377, 0.5941], ["Si", 0.1666, 0.6671, 0.5517], ["Si", 0.3337, 0.0012, 0.5522], ["Si", 0.1663, 0.167, 0.5524], ["Si", 0.3332, 0.5004, 0.5522], ["Si", 0.5004, 0.8344, 0.5522], ["Si", 0.5001, 0.334, 0.5522], ["Si", 0.6669, 0.6676, 0.5519], ["Si", 0.8333, 0.0005, 0.5524], ["Si", 0.6668, 0.1674, 0.552], ["Si", 0.8333, 0.5008, 0.5522], ["Si", 0.9997, 0.8341, 0.5522], ["Si", 0.0, 0.3339, 0.5522], ["C", 0.1667, 0.5, 0.5381], ["C", 0.3333, 0.8333, 0.5381], ["C", 0.1667, 1.0, 0.5381], ["C", 0.3333, 0.3333, 0.5381], ["C", 0.5, 0.6667, 0.5381], ["C", 0.5, 0.1667, 0.5381], ["C", 0.6667, 0.5, 0.5381], ["C", 0.8333, 0.8333, 0.5381], ["C", 0.6667, 1.0, 0.5381], ["C", 0.8333, 0.3333, 0.5381], ["C", 0.0, 0.6667, 0.5381], ["C", 0.0, 0.1667, 0.5381], ["Si", 0.1667, 0.5, 0.4961], ["Si", 0.3333, 0.8333, 0.4961], ["Si", 0.1667, 1.0, 0.4961], ["Si", 0.3333, 0.3333, 0.4961], ["Si", 0.5, 0.6667, 0.4961], ["Si", 0.5, 0.1667, 0.4961], ["Si", 0.6667, 0.5, 0.4961], ["Si", 0.8333, 0.8333, 0.4961], ["Si", 0.6667, 1.0, 0.4961], ["Si", 0.8333, 0.3333, 0.4961], ["Si", 0.0, 0.6667, 0.4961], ["Si", 0.0, 0.1667, 0.4961], ["C", 0.1667, 0.6667, 0.4821], ["C", 0.3333, 0.0, 0.4821], ["C", 0.1667, 0.1667, 0.4821], ["C", 0.3333, 0.5, 0.4821], ["C", 0.5, 0.8333, 0.4821], ["C", 0.5, 0.3333, 0.4821], ["C", 0.6667, 0.6667, 0.4821], ["C", 0.8333, 0.0, 0.4821], ["C", 0.6667, 0.1667, 0.4821], ["C", 0.8333, 0.5, 0.4821], ["C", 0.0, 0.8333, 0.4821], ["C", 0.0, 0.3333, 0.4821], ["Si", 0.1667, 0.6667, 0.4403], ["Si", 0.3333, 0.0, 0.4403], ["Si", 0.1667, 0.1667, 0.4403], ["Si", 0.3333, 0.5, 0.4403], ["Si", 0.5, 0.8333, 0.4403], ["Si", 0.5, 0.3333, 0.4403], ["Si", 0.6667, 0.6667, 0.4403], ["Si", 0.8333, 0.0, 0.4403], ["Si", 0.6667, 0.1667, 0.4403], ["Si", 0.8333, 0.5, 0.4403], ["Si", 0.0, 0.8333, 0.4403], ["Si", 0.0, 0.3333, 0.4403], ["C", 1.0, 0.5, 0.4264], ["C", 0.1667, 0.8333, 0.4264], ["C", 0.0, 0.0, 0.4264], ["C", 0.1667, 0.3333, 0.4264], ["C", 0.3333, 0.6667, 0.4264], ["C", 0.3333, 0.1667, 0.4264], ["C", 0.5, 0.5, 0.4264], ["C", 0.6667, 0.8333, 0.4264], ["C", 0.5, 1.0, 0.4264], ["C", 0.6667, 0.3333, 0.4264], ["C", 0.8333, 0.6667, 0.4264], ["C", 0.8333, 0.1667, 0.4264], ["Si", 1.0, 0.5, 0.3844], ["Si", 0.1667, 0.8333, 0.3844], ["Si", 0.0, 0.0, 0.3844], ["Si", 0.1667, 0.3333, 0.3844], ["Si", 0.3333, 0.6667, 0.3844], ["Si", 0.3333, 0.1667, 0.3844], ["Si", 0.5, 0.5, 0.3844], ["Si", 0.6667, 0.8333, 0.3844], ["Si", 0.5, 1.0, 0.3844], ["Si", 0.6667, 0.3333, 0.3844], ["Si", 0.8333, 0.6667, 0.3844], ["Si", 0.8333, 0.1667, 0.3844], ["C", 0.1667, 0.6667, 0.3705], ["C", 0.3333, 0.0, 0.3705], ["C", 0.1667, 0.1667, 0.3705], ["C", 0.3333, 0.5, 0.3705], ["C", 0.5, 0.8333, 0.3705], ["C", 0.5, 0.3333, 0.3705], ["C", 0.6667, 0.6667, 0.3705], ["C", 0.8333, 0.0, 0.3705], ["C", 0.6667, 0.1667, 0.3705], ["C", 0.8333, 0.5, 0.3705], ["C", 0.0, 0.8333, 0.3705], ["C", 0.0, 0.3333, 0.3705], ["H", 0.1667, 0.6667, 0.3467], ["H", 0.3333, 0.0, 0.3467], ["H", 0.1667, 0.1667, 0.3467], ["H", 0.3333, 0.5, 0.3467], ["H", 0.5, 0.8333, 0.3467], ["H", 0.5, 0.3333, 0.3467], ["H", 0.6667, 0.6667, 0.3467], ["H", 0.8333, 0.0, 0.3467], ["H", 0.6667, 0.1667, 0.3467], ["H", 0.8333, 0.5, 0.3467], ["H", 0.0, 0.8333, 0.3467], ["H", 0.0, 0.3333, 0.3467], ["Si", 0.0023, 0.5021, 0.9999], ["Si", 0.1693, 0.8339, 1.0], ["Si", 0.0016, 0.0031, 1.0], ["Si", 0.1679, 0.3377, 0.0014], ["Si", 0.3358, 0.6668, 0.0005], ["Si", 0.3346, 0.1663, 0.9993], ["Si", 0.4982, 0.5002, 0.0003], ["Si", 0.6711, 0.836, 0.9984], ["Si", 0.5017, 0.001, 0.9977], ["Si", 0.6678, 0.3355, 0.9994], ["Si", 0.8328, 0.6656, 0.9998], ["Si", 0.8365, 0.1717, 0.9991], ["C", 0.1687, 0.6679, 0.014], ["C", 0.3349, 0.0006, 0.0135], ["C", 0.1681, 0.1685, 0.0135], ["C", 0.3344, 0.5012, 0.0151], ["C", 0.5035, 0.8352, 0.0127], ["C", 0.5002, 0.3339, 0.0135], ["C", 0.6672, 0.6674, 0.0133], ["C", 0.8353, 0.0033, 0.0132], ["C", 0.6682, 0.1684, 0.013], ["C", 0.8348, 0.5013, 0.0136], ["C", 0.0004, 0.8346, 0.0132], ["C", 0.0007, 0.336, 0.0143], ["Si", 0.167, 0.6669, 0.0558], ["Si", 0.3339, 0.0002, 0.0554], ["Si", 0.167, 0.1667, 0.0557], ["Si", 0.3336, 0.5003, 0.0563], ["Si", 0.5009, 0.8341, 0.0551], ["Si", 0.5, 0.3332, 0.0555], ["Si", 0.6667, 0.6669, 0.0555], ["Si", 0.8334, 0.0006, 0.0554], ["Si", 0.6668, 0.1668, 0.0551], ["Si", 0.8335, 0.5001, 0.0556], ["Si", 1.0, 0.8336, 0.0555], ["Si", 0.9997, 0.3337, 0.056], ["C", 0.1667, 0.5, 0.0697], ["C", 0.3333, 0.8333, 0.0697], ["C", 0.1667, 1.0, 0.0697], ["C", 0.3333, 0.3333, 0.0697], ["C", 0.5, 0.6667, 0.0697], ["C", 0.5, 0.1667, 0.0697], ["C", 0.6667, 0.5, 0.0697], ["C", 0.8333, 0.8333, 0.0697], ["C", 0.6667, 1.0, 0.0697], ["C", 0.8333, 0.3333, 0.0697], ["C", 0.0, 0.6667, 0.0697], ["C", 0.0, 0.1667, 0.0697], ["Si", 0.1667, 0.5, 0.1117], ["Si", 0.3333, 0.8333, 0.1117], ["Si", 0.1667, 1.0, 0.1117], ["Si", 0.3333, 0.3333, 0.1117], ["Si", 0.5, 0.6667, 0.1117], ["Si", 0.5, 0.1667, 0.1117], ["Si", 0.6667, 0.5, 0.1117], ["Si", 0.8333, 0.8333, 0.1117], ["Si", 0.6667, 1.0, 0.1117], ["Si", 0.8333, 0.3333, 0.1117], ["Si", 0.0, 0.6667, 0.1117], ["Si", 0.0, 0.1667, 0.1117], ["C", 0.1667, 0.6667, 0.1257], ["C", 0.3333, 0.0, 0.1257], ["C", 0.1667, 0.1667, 0.1257], ["C", 0.3333, 0.5, 0.1257], ["C", 0.5, 0.8333, 0.1257], ["C", 0.5, 0.3333, 0.1257], ["C", 0.6667, 0.6667, 0.1257], ["C", 0.8333, 0.0, 0.1257], ["C", 0.6667, 0.1667, 0.1257], ["C", 0.8333, 0.5, 0.1257], ["C", 0.0, 0.8333, 0.1257], ["C", 0.0, 0.3333, 0.1257], ["Si", 0.1667, 0.6667, 0.1675], ["Si", 0.3333, 0.0, 0.1675], ["Si", 0.1667, 0.1667, 0.1675], ["Si", 0.3333, 0.5, 0.1675], ["Si", 0.5, 0.8333, 0.1675], ["Si", 0.5, 0.3333, 0.1675], ["Si", 0.6667, 0.6667, 0.1675], ["Si", 0.8333, 0.0, 0.1675], ["Si", 0.6667, 0.1667, 0.1675], ["Si", 0.8333, 0.5, 0.1675], ["Si", 0.0, 0.8333, 0.1675], ["Si", 0.0, 0.3333, 0.1675], ["C", 1.0, 0.5, 0.1814], ["C", 0.1667, 0.8333, 0.1814], ["C", 0.0, 0.0, 0.1814], ["C", 0.1667, 0.3333, 0.1814], ["C", 0.3333, 0.6667, 0.1814], ["C", 0.3333, 0.1667, 0.1814], ["C", 0.5, 0.5, 0.1814], ["C", 0.6667, 0.8333, 0.1814], ["C", 0.5, 1.0, 0.1814], ["C", 0.6667, 0.3333, 0.1814], ["C", 0.8333, 0.6667, 0.1814], ["C", 0.8333, 0.1667, 0.1814], ["Si", 1.0, 0.5, 0.2234], ["Si", 0.1667, 0.8333, 0.2234], ["Si", 0.0, 0.0, 0.2234], ["Si", 0.1667, 0.3333, 0.2234], ["Si", 0.3333, 0.6667, 0.2234], ["Si", 0.3333, 0.1667, 0.2234], ["Si", 0.5, 0.5, 0.2234], ["Si", 0.6667, 0.8333, 0.2234], ["Si", 0.5, 1.0, 0.2234], ["Si", 0.6667, 0.3333, 0.2234], ["Si", 0.8333, 0.6667, 0.2234], ["Si", 0.8333, 0.1667, 0.2234], ["C", 0.1667, 0.6667, 0.2374], ["C", 0.3333, 0.0, 0.2374], ["C", 0.1667, 0.1667, 0.2374], ["C", 0.3333, 0.5, 0.2374], ["C", 0.5, 0.8333, 0.2374], ["C", 0.5, 0.3333, 0.2374], ["C", 0.6667, 0.6667, 0.2374], ["C", 0.8333, 0.0, 0.2374], ["C", 0.6667, 0.1667, 0.2374], ["C", 0.8333, 0.5, 0.2374], ["C", 0.0, 0.8333, 0.2374], ["C", 0.0, 0.3333, 0.2374], ["H", 0.1667, 0.6667, 0.2611], ["H", 0.3333, 0.0, 0.2611], ["H", 0.1667, 0.1667, 0.2611], ["H", 0.3333, 0.5, 0.2611], ["H", 0.5, 0.8333, 0.2611], ["H", 0.5, 0.3333, 0.2611], ["H", 0.6667, 0.6667, 0.2611], ["H", 0.8333, 0.0, 0.2611], ["H", 0.6667, 0.1667, 0.2611], ["H", 0.8333, 0.5, 0.2611], ["H", 0.0, 0.8333, 0.2611], ["H", 0.0, 0.3333, 0.2611], ["Ti", 0.9935, 0.3451, 0.9341], ["Ti", 0.4266, 0.5303, 0.7229], ["O", 0.6626, 0.3713, 0.765], ["O", 0.5085, 0.517, 0.6438], ["O", 0.1715, 0.4974, 0.9187], ["O", 0.3236, 0.8401, 0.6909], ["O", 0.2397, 0.9803, 0.8657], ["O", 0.3727, 0.0728, 0.7526], ["O", 0.3197, 0.3385, 0.9146], ["O", 0.815, 0.1491, 0.8617], ["Zn", 0.7886, 0.741, 0.8833], ["Zn", 0.3994, 0.737, 0.8889], ["O", 0.5334, 0.8862, 0.7807], ["Zn", 0.003, 0.8344, 0.9458], ["O", 0.024, 0.3999, 0.7524], ["O", 0.6352, 0.7499, 0.8534], ["Zn", 0.5107, 0.3867, 0.8955], ["O", 0.3297, 0.6533, 0.9644], ["O", 0.6693, 0.3361, 0.6444], ["O", 0.8552, 0.1833, 0.9626], ["Zn", 0.3292, 0.5094, 0.6648], ["Ti", 0.1614, 0.5564, 0.8411], ["O", 0.5435, 0.2167, 0.9002], ["O", 0.0903, 0.3727, 0.8559], ["O", 0.1032, 0.1295, 0.8514], ["O", 0.3564, 0.374, 0.6964], ["O", 0.8372, 0.0343, 0.7543], ["Zn", 0.4762, 0.6883, 0.7754], ["O", 0.223, 0.8773, 0.8099], ["O", 0.8244, 0.6771, 0.6446], ["O", 0.532, 0.9381, 0.875], ["Zn", 0.5475, 0.2349, 0.7353], ["O", 0.0106, 0.5182, 0.644], ["O", 0.1631, 0.5605, 0.8019], ["O", 0.8663, 0.3765, 0.9126], ["O", 0.1804, 0.0118, 0.694], ["O", 0.9841, 0.7945, 0.9046], ["Ti", 0.7003, 0.944, 0.8662], ["O", 0.1668, 0.34, 0.6447], ["O", 0.1692, 0.8359, 0.6429], ["Zn", 0.1416, 0.5893, 0.7319], ["Zn", 0.4211, 0.0299, 0.8842], ["O", 0.7272, 0.3774, 0.8444], ["O", 0.3497, 0.6385, 0.8508], ["O", 0.6632, 0.5638, 0.8167], ["O", 0.33, 0.679, 0.6436], ["Zn", 0.8576, 0.3829, 0.7725], ["O", 0.8212, 0.8342, 0.6959], ["O", 0.6923, 0.8422, 0.9622], ["Ti", 0.1892, 0.4189, 0.7803], ["O", 0.171, 0.5319, 0.6916], ["O", 0.6917, 0.561, 0.908], ["O", 0.5046, 0.6693, 0.6925], ["Zn", 0.0547, 0.7563, 0.7824], ["O", 0.829, 0.3358, 0.6923], ["Zn", 0.6025, 0.2844, 0.8082], ["Zn", 0.5043, 0.85, 0.6738], ["O", 0.3947, 0.1853, 0.8116], ["Zn", 0.011, 0.8566, 0.6725], ["Ti", 0.3377, 0.5069, 0.9368], ["Ti", 0.4948, 0.5689, 0.8363], ["O", 0.9138, 0.7674, 0.8459], ["O", 0.2434, 0.781, 0.9008], ["Ti", 0.105, 0.7915, 0.8779], ["O", 0.5812, 0.6145, 0.7484], ["O", 0.4725, 0.6461, 0.9141], ["O", 0.1699, 0.3467, 0.9649], ["Zn", 0.7055, 0.5702, 0.7727], ["Zn", 0.9017, 0.8747, 0.8101], ["O", 0.1837, 0.7682, 0.751], ["Zn", 0.19, 0.6828, 0.941], ["Zn", 0.8461, 0.0209, 0.6735], ["O", 0.6638, 0.8295, 0.6449], ["O", 0.018, 0.1999, 0.9166], ["Zn", 0.0081, 0.215, 0.7369], ["O", 0.9077, 0.5599, 0.7969], ["O", 0.6644, 0.3408, 0.9632], ["Zn", 0.3591, 0.9093, 0.7781], ["Ti", 0.6783, 0.6792, 0.6731], ["O", 0.0069, 0.0063, 0.9624], ["O", 0.3321, 0.1638, 0.9628], ["Zn", 0.2409, 0.9231, 0.7229], ["Ti", 0.1672, 0.6847, 0.6716], ["Zn", 0.7463, 0.2778, 0.8791], ["O", 0.1606, 0.8226, 0.9636], ["O", 0.5085, 0.0186, 0.6443], ["Ti", 0.7272, 0.0284, 0.7861], ["O", 0.4868, 0.5071, 0.9639], ["O", 0.8094, 0.9905, 0.8201], ["Ti", 0.2262, 0.0433, 0.8259], ["O", 0.2224, 0.2967, 0.7542], ["O", 0.8746, 0.7729, 0.7711], ["Zn", 0.1798, 0.1857, 0.9432], ["O", 0.831, 0.6631, 0.9627], ["O", 0.3383, 0.1832, 0.6449], ["O", 0.0096, 0.1839, 0.6954], ["O", 0.4351, 0.4206, 0.8591], ["Zn", 0.5052, 0.3466, 0.6704], ["O", 0.8289, 0.1765, 0.6442], ["O", 0.994, 0.0014, 0.6454], ["O", 0.0167, 0.6834, 0.691], ["Zn", 0.0072, 0.3456, 0.6732], ["Zn", 0.1751, 0.285, 0.8838], ["Zn", 0.8383, 0.5107, 0.6748], ["Ti", 0.9832, 0.1881, 0.8376], ["Zn", 0.2667, 0.1592, 0.7703], ["O", 0.0997, 0.0279, 0.7968], ["Zn", 0.8386, 0.0167, 0.9379], ["O", 0.385, 0.515, 0.8003], ["O", 0.6677, 0.5264, 0.6915], ["Zn", 0.7944, 0.4893, 0.9353], ["Zn", 0.1825, 0.1874, 0.6797], ["Zn", 0.3426, 0.0213, 0.6678], ["Zn", 0.8312, 0.8578, 0.7382], ["Ti", 0.8335, 0.5683, 0.8323], ["O", 0.5235, 0.1901, 0.694], ["O", 0.7765, 0.9137, 0.8995], ["O", 0.6718, 0.0228, 0.6913], ["O", 0.0341, 0.617, 0.8557], ["Ti", 0.6799, 0.1807, 0.6746], ["O", 0.3152, 0.5787, 0.7461], ["O", 0.0038, 0.5009, 0.9633], ["O", 0.0445, 0.267, 0.8008], ["Zn", 0.5075, 0.1679, 0.9435], ["O", 0.501, 0.0052, 0.962], ["O", 0.7257, 0.1915, 0.7923], ["Zn", 0.6469, 0.6687, 0.9393]]}, "structure_after_r2scan": {"lattice_angstrom": [[9.228, 5.328, 0.0], [-9.228, 5.328, 0.0], [0.0, 0.0, 45.086]], "sites_fractional": [["Si", 0.0009, 0.5026, 0.6076], ["Si", 0.1662, 0.8337, 0.6069], ["Si", 0.9986, 0.0003, 0.6091], ["Si", 0.1648, 0.3331, 0.6082], ["Si", 0.3326, 0.6697, 0.6072], ["Si", 0.3326, 0.1699, 0.6086], ["Si", 0.5012, 0.5034, 0.6073], ["Si", 0.6661, 0.8339, 0.6082], ["Si", 0.5009, 0.0039, 0.6079], ["Si", 0.667, 0.3345, 0.6082], ["Si", 0.8319, 0.6685, 0.6076], ["Si", 0.8319, 0.1685, 0.608], ["C", 0.1665, 0.668, 0.5932], ["C", 0.3333, 0.0028, 0.5944], ["C", 0.1653, 0.1669, 0.5946], ["C", 0.3325, 0.5012, 0.5943], ["C", 0.5005, 0.836, 0.5944], ["C", 0.5001, 0.3352, 0.5944], ["C", 0.6667, 0.6688, 0.5935], ["C", 0.8328, 0.0013, 0.5947], ["C", 0.6666, 0.1688, 0.5938], ["C", 0.8331, 0.5018, 0.5944], ["C", 0.9993, 0.8346, 0.5943], ["C", 0.9995, 0.3346, 0.5943], ["Si", 0.1665, 0.6667, 0.5517], ["Si", 0.3334, 0.0007, 0.5522], ["Si", 0.1662, 0.1664, 0.5524], ["Si", 0.333, 0.5, 0.5522], ["Si", 0.5003, 0.8339, 0.5522], ["Si", 0.5, 0.3334, 0.5522], ["Si", 0.6667, 0.6671, 0.5519], ["Si", 0.8332, 0.0001, 0.5524], ["Si", 0.6666, 0.167, 0.552], ["Si", 0.8332, 0.5002, 0.5522], ["Si", 0.9997, 0.8336, 0.5522], ["Si", 0.9999, 0.3334, 0.5522], ["C", 0.1667, 0.5, 0.5381], ["C", 0.3333, 0.8333, 0.5381], ["C", 0.1667, 1.0, 0.5381], ["C", 0.3333, 0.3333, 0.5381], ["C", 0.5, 0.6667, 0.5381], ["C", 0.5, 0.1667, 0.5381], ["C", 0.6667, 0.5, 0.5381], ["C", 0.8333, 0.8333, 0.5381], ["C", 0.6667, 1.0, 0.5381], ["C", 0.8333, 0.3333, 0.5381], ["C", 0.0, 0.6667, 0.5381], ["C", 0.0, 0.1667, 0.5381], ["Si", 0.1667, 0.5, 0.4961], ["Si", 0.3333, 0.8333, 0.4961], ["Si", 0.1667, 1.0, 0.4961], ["Si", 0.3333, 0.3333, 0.4961], ["Si", 0.5, 0.6667, 0.4961], ["Si", 0.5, 0.1667, 0.4961], ["Si", 0.6667, 0.5, 0.4961], ["Si", 0.8333, 0.8333, 0.4961], ["Si", 0.6667, 1.0, 0.4961], ["Si", 0.8333, 0.3333, 0.4961], ["Si", 0.0, 0.6667, 0.4961], ["Si", 0.0, 0.1667, 0.4961], ["C", 0.1667, 0.6667, 0.4821], ["C", 0.3333, 0.0, 0.4821], ["C", 0.1667, 0.1667, 0.4821], ["C", 0.3333, 0.5, 0.4821], ["C", 0.5, 0.8333, 0.4821], ["C", 0.5, 0.3333, 0.4821], ["C", 0.6667, 0.6667, 0.4821], ["C", 0.8333, 0.0, 0.4821], ["C", 0.6667, 0.1667, 0.4821], ["C", 0.8333, 0.5, 0.4821], ["C", 0.0, 0.8333, 0.4821], ["C", 0.0, 0.3333, 0.4821], ["Si", 0.1667, 0.6667, 0.4403], ["Si", 0.3333, 0.0, 0.4403], ["Si", 0.1667, 0.1667, 0.4403], ["Si", 0.3333, 0.5, 0.4403], ["Si", 0.5, 0.8333, 0.4403], ["Si", 0.5, 0.3333, 0.4403], ["Si", 0.6667, 0.6667, 0.4403], ["Si", 0.8333, 0.0, 0.4403], ["Si", 0.6667, 0.1667, 0.4403], ["Si", 0.8333, 0.5, 0.4403], ["Si", 0.0, 0.8333, 0.4403], ["Si", 0.0, 0.3333, 0.4403], ["C", 1.0, 0.5, 0.4264], ["C", 0.1667, 0.8333, 0.4264], ["C", 0.0, 0.0, 0.4264], ["C", 0.1667, 0.3333, 0.4264], ["C", 0.3333, 0.6667, 0.4264], ["C", 0.3333, 0.1667, 0.4264], ["C", 0.5, 0.5, 0.4264], ["C", 0.6667, 0.8333, 0.4264], ["C", 0.5, 1.0, 0.4264], ["C", 0.6667, 0.3333, 0.4264], ["C", 0.8333, 0.6667, 0.4264], ["C", 0.8333, 0.1667, 0.4264], ["Si", 1.0, 0.5, 0.3844], ["Si", 0.1667, 0.8333, 0.3844], ["Si", 0.0, 0.0, 0.3844], ["Si", 0.1667, 0.3333, 0.3844], ["Si", 0.3333, 0.6667, 0.3844], ["Si", 0.3333, 0.1667, 0.3844], ["Si", 0.5, 0.5, 0.3844], ["Si", 0.6667, 0.8333, 0.3844], ["Si", 0.5, 1.0, 0.3844], ["Si", 0.6667, 0.3333, 0.3844], ["Si", 0.8333, 0.6667, 0.3844], ["Si", 0.8333, 0.1667, 0.3844], ["C", 0.1667, 0.6667, 0.3705], ["C", 0.3333, 0.0, 0.3705], ["C", 0.1667, 0.1667, 0.3705], ["C", 0.3333, 0.5, 0.3705], ["C", 0.5, 0.8333, 0.3705], ["C", 0.5, 0.3333, 0.3705], ["C", 0.6667, 0.6667, 0.3705], ["C", 0.8333, 0.0, 0.3705], ["C", 0.6667, 0.1667, 0.3705], ["C", 0.8333, 0.5, 0.3705], ["C", 0.0, 0.8333, 0.3705], ["C", 0.0, 0.3333, 0.3705], ["H", 0.1667, 0.6667, 0.3467], ["H", 0.3333, 0.0, 0.3467], ["H", 0.1667, 0.1667, 0.3467], ["H", 0.3333, 0.5, 0.3467], ["H", 0.5, 0.8333, 0.3467], ["H", 0.5, 0.3333, 0.3467], ["H", 0.6667, 0.6667, 0.3467], ["H", 0.8333, 0.0, 0.3467], ["H", 0.6667, 0.1667, 0.3467], ["H", 0.8333, 0.5, 0.3467], ["H", 0.0, 0.8333, 0.3467], ["H", 0.0, 0.3333, 0.3467], ["Si", 0.0002, 0.498, 0.9997], ["Si", 0.1683, 0.8305, 1.0], ["Si", 0.9999, 0.9985, 0.0001], ["Si", 0.1661, 0.3336, 0.0016], ["Si", 0.3344, 0.6629, 0.0005], ["Si", 0.3333, 0.1626, 0.9998], ["Si", 0.4966, 0.4963, 0.0008], ["Si", 0.6692, 0.832, 0.9986], ["Si", 0.5003, 0.9967, 0.9981], ["Si", 0.6659, 0.3315, 0.9998], ["Si", 0.831, 0.6618, 1.0], ["Si", 0.8349, 0.1674, 0.9993], ["C", 0.1673, 0.6644, 0.0138], ["C", 0.3337, 0.9971, 0.0136], ["C", 0.1665, 0.1648, 0.0136], ["C", 0.3328, 0.4977, 0.0152], ["C", 0.5019, 0.8313, 0.0128], ["C", 0.499, 0.3307, 0.0138], ["C", 0.6659, 0.6641, 0.0134], ["C", 0.8338, 0.9995, 0.0132], ["C", 0.667, 0.1649, 0.0131], ["C", 0.8335, 0.4979, 0.0136], ["C", 0.9994, 0.831, 0.0132], ["C", 0.9993, 0.3326, 0.0143], ["Si", 0.1668, 0.6662, 0.0557], ["Si", 0.3336, 0.9994, 0.0554], ["Si", 0.1666, 0.1662, 0.0557], ["Si", 0.3333, 0.4997, 0.0563], ["Si", 0.5006, 0.8332, 0.0551], ["Si", 0.4997, 0.3326, 0.0557], ["Si", 0.6664, 0.6663, 0.0556], ["Si", 0.8331, 1.0, 0.0554], ["Si", 0.6666, 0.1662, 0.0552], ["Si", 0.8333, 0.4994, 0.0556], ["Si", 0.9998, 0.8329, 0.0556], ["Si", 0.9995, 0.3333, 0.0559], ["C", 0.1667, 0.5, 0.0697], ["C", 0.3333, 0.8333, 0.0697], ["C", 0.1667, 1.0, 0.0697], ["C", 0.3333, 0.3333, 0.0697], ["C", 0.5, 0.6667, 0.0697], ["C", 0.5, 0.1667, 0.0697], ["C", 0.6667, 0.5, 0.0697], ["C", 0.8333, 0.8333, 0.0697], ["C", 0.6667, 1.0, 0.0697], ["C", 0.8333, 0.3333, 0.0697], ["C", 0.0, 0.6667, 0.0697], ["C", 0.0, 0.1667, 0.0697], ["Si", 0.1667, 0.5, 0.1117], ["Si", 0.3333, 0.8333, 0.1117], ["Si", 0.1667, 1.0, 0.1117], ["Si", 0.3333, 0.3333, 0.1117], ["Si", 0.5, 0.6667, 0.1117], ["Si", 0.5, 0.1667, 0.1117], ["Si", 0.6667, 0.5, 0.1117], ["Si", 0.8333, 0.8333, 0.1117], ["Si", 0.6667, 1.0, 0.1117], ["Si", 0.8333, 0.3333, 0.1117], ["Si", 0.0, 0.6667, 0.1117], ["Si", 0.0, 0.1667, 0.1117], ["C", 0.1667, 0.6667, 0.1257], ["C", 0.3333, 0.0, 0.1257], ["C", 0.1667, 0.1667, 0.1257], ["C", 0.3333, 0.5, 0.1257], ["C", 0.5, 0.8333, 0.1257], ["C", 0.5, 0.3333, 0.1257], ["C", 0.6667, 0.6667, 0.1257], ["C", 0.8333, 0.0, 0.1257], ["C", 0.6667, 0.1667, 0.1257], ["C", 0.8333, 0.5, 0.1257], ["C", 0.0, 0.8333, 0.1257], ["C", 0.0, 0.3333, 0.1257], ["Si", 0.1667, 0.6667, 0.1675], ["Si", 0.3333, 0.0, 0.1675], ["Si", 0.1667, 0.1667, 0.1675], ["Si", 0.3333, 0.5, 0.1675], ["Si", 0.5, 0.8333, 0.1675], ["Si", 0.5, 0.3333, 0.1675], ["Si", 0.6667, 0.6667, 0.1675], ["Si", 0.8333, 0.0, 0.1675], ["Si", 0.6667, 0.1667, 0.1675], ["Si", 0.8333, 0.5, 0.1675], ["Si", 0.0, 0.8333, 0.1675], ["Si", 0.0, 0.3333, 0.1675], ["C", 1.0, 0.5, 0.1814], ["C", 0.1667, 0.8333, 0.1814], ["C", 0.0, 0.0, 0.1814], ["C", 0.1667, 0.3333, 0.1814], ["C", 0.3333, 0.6667, 0.1814], ["C", 0.3333, 0.1667, 0.1814], ["C", 0.5, 0.5, 0.1814], ["C", 0.6667, 0.8333, 0.1814], ["C", 0.5, 1.0, 0.1814], ["C", 0.6667, 0.3333, 0.1814], ["C", 0.8333, 0.6667, 0.1814], ["C", 0.8333, 0.1667, 0.1814], ["Si", 1.0, 0.5, 0.2234], ["Si", 0.1667, 0.8333, 0.2234], ["Si", 0.0, 0.0, 0.2234], ["Si", 0.1667, 0.3333, 0.2234], ["Si", 0.3333, 0.6667, 0.2234], ["Si", 0.3333, 0.1667, 0.2234], ["Si", 0.5, 0.5, 0.2234], ["Si", 0.6667, 0.8333, 0.2234], ["Si", 0.5, 1.0, 0.2234], ["Si", 0.6667, 0.3333, 0.2234], ["Si", 0.8333, 0.6667, 0.2234], ["Si", 0.8333, 0.1667, 0.2234], ["C", 0.1667, 0.6667, 0.2374], ["C", 0.3333, 0.0, 0.2374], ["C", 0.1667, 0.1667, 0.2374], ["C", 0.3333, 0.5, 0.2374], ["C", 0.5, 0.8333, 0.2374], ["C", 0.5, 0.3333, 0.2374], ["C", 0.6667, 0.6667, 0.2374], ["C", 0.8333, 0.0, 0.2374], ["C", 0.6667, 0.1667, 0.2374], ["C", 0.8333, 0.5, 0.2374], ["C", 0.0, 0.8333, 0.2374], ["C", 0.0, 0.3333, 0.2374], ["H", 0.1667, 0.6667, 0.2611], ["H", 0.3333, 0.0, 0.2611], ["H", 0.1667, 0.1667, 0.2611], ["H", 0.3333, 0.5, 0.2611], ["H", 0.5, 0.8333, 0.2611], ["H", 0.5, 0.3333, 0.2611], ["H", 0.6667, 0.6667, 0.2611], ["H", 0.8333, 0.0, 0.2611], ["H", 0.6667, 0.1667, 0.2611], ["H", 0.8333, 0.5, 0.2611], ["H", 0.0, 0.8333, 0.2611], ["H", 0.0, 0.3333, 0.2611], ["Ti", 0.9918, 0.3316, 0.9338], ["Ti", 0.4401, 0.5261, 0.7213], ["O", 0.6525, 0.3444, 0.7651], ["O", 0.5066, 0.5122, 0.644], ["O", 0.1694, 0.4842, 0.9186], ["O", 0.3193, 0.8275, 0.6912], ["O", 0.2329, 0.9556, 0.8662], ["O", 0.3635, 0.0416, 0.7531], ["O", 0.316, 0.3245, 0.9153], ["O", 0.8069, 0.1228, 0.8627], ["Zn", 0.7806, 0.7139, 0.8834], ["Zn", 0.3905, 0.7117, 0.8884], ["O", 0.5229, 0.8555, 0.7826], ["Zn", 0.0007, 0.8264, 0.9457], ["O", 0.0164, 0.3699, 0.7527], ["O", 0.6268, 0.7194, 0.8539], ["Zn", 0.5055, 0.3665, 0.8969], ["O", 0.3265, 0.6443, 0.9643], ["O", 0.6681, 0.3323, 0.6449], ["O", 0.8537, 0.1759, 0.9627], ["Zn", 0.3257, 0.5015, 0.6646], ["Ti", 0.155, 0.5292, 0.8408], ["O", 0.5354, 0.1932, 0.9006], ["O", 0.084, 0.3472, 0.8564], ["O", 0.0962, 0.1042, 0.8525], ["O", 0.3564, 0.3647, 0.6973], ["O", 0.8233, 0.0009, 0.7552], ["Zn", 0.4621, 0.6567, 0.7769], ["O", 0.2132, 0.8477, 0.8103], ["O", 0.8231, 0.6701, 0.6446], ["O", 0.5254, 0.9133, 0.8754], ["Zn", 0.5336, 0.2071, 0.7358], ["O", 0.0077, 0.5108, 0.644], ["O", 0.1586, 0.5308, 0.8016], ["O", 0.8617, 0.3606, 0.9126], ["O", 0.1772, 0.9983, 0.6949], ["O", 0.9781, 0.7693, 0.9051], ["Ti", 0.6929, 0.9171, 0.8667], ["O", 0.1648, 0.3325, 0.6449], ["O", 0.1672, 0.8286, 0.6433], ["Zn", 0.1409, 0.5607, 0.7325], ["Zn", 0.4123, 0.0026, 0.8859], ["O", 0.7222, 0.3496, 0.8447], ["O", 0.3434, 0.6117, 0.8504], ["O", 0.654, 0.5313, 0.8171], ["O", 0.3289, 0.6729, 0.6439], ["Zn", 0.8474, 0.3521, 0.7721], ["O", 0.817, 0.8215, 0.696], ["O", 0.6891, 0.8339, 0.9622], ["Ti", 0.1747, 0.3821, 0.78], ["O", 0.1661, 0.5193, 0.6912], ["O", 0.6857, 0.5405, 0.9091], ["O", 0.5042, 0.6649, 0.6924], ["Zn", 0.0465, 0.7249, 0.7825], ["O", 0.8261, 0.3265, 0.6926], ["Zn", 0.5937, 0.257, 0.8086], ["Zn", 0.5003, 0.8424, 0.6726], ["O", 0.3861, 0.1567, 0.8118], ["Zn", 0.0081, 0.8476, 0.6724], ["Ti", 0.3355, 0.4964, 0.9373], ["Ti", 0.4872, 0.539, 0.8364], ["O", 0.9042, 0.7374, 0.8461], ["O", 0.2385, 0.7609, 0.901], ["Ti", 0.098, 0.7662, 0.8782], ["O", 0.5936, 0.6177, 0.7489], ["O", 0.4718, 0.6318, 0.9143], ["O", 0.1664, 0.3383, 0.965], ["Zn", 0.6977, 0.5434, 0.7733], ["Zn", 0.8911, 0.8454, 0.8104], ["O", 0.1771, 0.7388, 0.7512], ["Zn", 0.1845, 0.6717, 0.942], ["Zn", 0.8404, 0.0081, 0.673], ["O", 0.6643, 0.8252, 0.645], ["O", 0.0136, 0.1858, 0.9165], ["Zn", 0.9936, 0.1779, 0.7367], ["O", 0.9005, 0.5281, 0.7973], ["O", 0.6615, 0.3337, 0.9635], ["Zn", 0.3502, 0.8781, 0.7786], ["Ti", 0.6789, 0.6722, 0.6721], ["O", 0.0041, 0.9978, 0.9624], ["O", 0.3305, 0.1575, 0.9633], ["Zn", 0.2281, 0.8955, 0.723], ["Ti", 0.1621, 0.674, 0.6717], ["Zn", 0.7378, 0.2521, 0.8803], ["O", 0.1596, 0.8179, 0.9634], ["O", 0.5058, 0.0126, 0.6446], ["Ti", 0.7171, 0.9988, 0.7869], ["O", 0.4837, 0.4993, 0.9644], ["O", 0.7984, 0.9611, 0.8212], ["Ti", 0.2188, 0.0147, 0.8265], ["O", 0.1956, 0.2502, 0.756], ["O", 0.8701, 0.7443, 0.7719], ["Zn", 0.1757, 0.1752, 0.944], ["O", 0.8282, 0.6568, 0.9629], ["O", 0.3349, 0.1761, 0.6455], ["O", 0.0048, 0.1697, 0.695], ["O", 0.4229, 0.3918, 0.8599], ["Zn", 0.5026, 0.3377, 0.6701], ["O", 0.827, 0.171, 0.6444], ["O", 0.9945, 0.9955, 0.6457], ["O", 0.0112, 0.6726, 0.691], ["Zn", 0.0027, 0.3326, 0.6727], ["Zn", 0.1799, 0.2665, 0.8831], ["Zn", 0.8344, 0.4996, 0.6737], ["Ti", 0.9746, 0.161, 0.8388], ["Zn", 0.2518, 0.1207, 0.7708], ["O", 0.0885, 0.9995, 0.7985], ["Zn", 0.8332, 0.0049, 0.9382], ["O", 0.3757, 0.4805, 0.8003], ["O", 0.661, 0.5192, 0.692], ["Zn", 0.7985, 0.4793, 0.9365], ["Zn", 0.1764, 0.1723, 0.6782], ["Zn", 0.3387, 0.0118, 0.6683], ["Zn", 0.8027, 0.8147, 0.739], ["Ti", 0.8285, 0.5394, 0.8325], ["O", 0.5191, 0.1795, 0.6942], ["O", 0.7738, 0.8915, 0.8997], ["O", 0.6678, 0.0138, 0.6914], ["O", 0.0298, 0.5925, 0.8554], ["Ti", 0.6768, 0.1719, 0.6749], ["O", 0.3126, 0.5445, 0.7459], ["O", 0.0, 0.4941, 0.9629], ["O", 0.0275, 0.2363, 0.8018], ["Zn", 0.5045, 0.1592, 0.9444], ["O", 0.5001, 0.997, 0.9624], ["O", 0.7153, 0.1628, 0.7925], ["Zn", 0.6467, 0.6574, 0.9402]]}, "definitions": "The barrier for holes is the channel's valence edge less the insulator's, and that for electrons is the insulator's conduction edge less the channel's. By our own rule, the glass's valence edge passes over one filled level for every 20 anions, which in oxides usually puts it 0.2 to 0.7 eV under the highest, and with nitrogen can put it further. Its conduction edge passes over up to as many empty levels that are spread over fewer than ten atoms.", "run_times": ["r²SCAN and HSE06 on the channel's crystal (8 atoms): 8 s on 16 vCPUs (Intel Xeon).", "melt, quench and vibrations of the glass with PET-MAD, 6 runs (124 atoms): 2,600 to 3,142 s each on 4 vCPUs (AMD EPYC).", "r²SCAN relaxation of the glass in the DFT code, 6 runs (124 atoms): 195 to 1,601 s each on 16 vCPUs (AMD EPYC, Intel Xeon).", "levels of the glass in the DFT code, once with HSE06 and twice with dielectric-dependent PBE0, 6 runs (124 atoms): 443 to 730 s each on 16 vCPUs (AMD EPYC, Intel Xeon).", "melt and quench of the insulator on the channel with PET-MAD, 10 runs (295 atoms): 630 to 1,746 s each on 16 vCPUs (AMD EPYC, Intel Xeon).", "r²SCAN relaxation of the stack in the DFT code, 10 runs (391 atoms): 179 to 427 s each on 16 vCPUs (AMD EPYC, Intel Xeon)."]}